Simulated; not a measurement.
{"material": "amorphous Sc₃₇Hf₃₅Zr₂₈ oxynitride with 12% N", "nominal_atomic_percent": {"Hf": 12.9, "N": 7.58, "O": 55.55, "Sc": 13.64, "Zr": 10.32}, "how_its_cells_were_made": "The learned potential PET-MAD-S 1.6 cooled 6 melts of about 100 atoms (starting temperature 4300 to 4500 K) at 94 to 300 K/ps, with its pressure corrected to DFT's, to 45% of their starting temperature, and then to 300 K in a few ps. VASP, in r²SCAN+rVV10 without spin, then relaxed each glass's atoms and volume at 0 K. Springs kept the hot anions from pairing. So fast a quench leaves more disorder than a real glass has, and the composition may really crystallise or unmix.", "cell": "Number 5 of 6. One cell's values scatter about the glass's.", "atoms_in_the_cell": {"Hf": 13, "N": 7, "O": 55, "Sc": 13, "Zr": 10}, "structure": {"method": "A learned potential's quench, last relaxed in r²SCAN+rVV10 by our DFT code.", "cubic_cell_side_angstrom": 10.622, "positions_angstrom": {"Hf": [[7.46, 8.15, 5.13], [2.29, 10.33, 8.01], [7.6, 2.03, 9.5], [8.03, 0.17, 3.0], [4.51, 10.34, 10.53], [9.72, 4.95, 4.69], [7.59, 9.41, 10.54], [10.03, 9.93, 8.36], [4.82, 8.12, 8.06], [10.55, 10.53, 5.05], [6.58, 2.7, 4.92], [8.61, 6.31, 10.53], [9.28, 7.25, 7.39]], "N": [[8.21, 0.17, 8.82], [5.83, 7.46, 4.17], [0.19, 3.28, 5.19], [7.43, 6.64, 6.62], [0.51, 0.48, 7.0], [7.48, 2.24, 3.12], [3.42, 0.82, 6.8]], "O": [[6.52, 0.01, 1.38], [2.69, 3.28, 4.36], [1.49, 1.45, 1.55], [8.52, 6.77, 3.91], [5.49, 4.33, 4.51], [4.09, 6.24, 10.01], [4.66, 6.21, 7.47], [9.01, 3.2, 8.49], [3.14, 1.02, 9.53], [5.06, 6.0, 2.02], [9.3, 5.71, 8.63], [1.11, 6.58, 10.4], [3.33, 6.39, 4.77], [10.0, 4.05, 2.8], [0.81, 8.65, 4.89], [5.04, 1.58, 4.01], [3.68, 3.54, 7.09], [8.81, 9.13, 6.64], [1.63, 0.86, 4.37], [4.37, 3.54, 9.76], [0.67, 10.32, 9.8], [1.77, 5.81, 7.67], [5.77, 0.95, 9.52], [3.34, 9.01, 9.38], [7.3, 7.65, 0.9], [10.41, 6.25, 6.06], [3.72, 8.97, 1.4], [3.11, 8.58, 6.96], [0.52, 6.16, 3.56], [9.97, 0.98, 3.14], [8.17, 3.91, 5.79], [1.94, 3.89, 2.04], [6.9, 5.53, 9.61], [5.82, 8.89, 9.67], [0.96, 3.06, 7.68], [3.94, 0.96, 1.41], [6.72, 2.95, 0.51], [1.89, 4.05, 10.01], [6.03, 1.42, 6.43], [3.65, 9.49, 4.04], [5.85, 9.2, 6.75], [0.52, 8.31, 7.66], [8.88, 8.17, 9.4], [4.41, 3.5, 1.71], [9.82, 6.93, 1.46], [6.81, 10.15, 4.55], [8.96, 9.73, 1.44], [2.56, 6.53, 2.0], [8.78, 1.02, 5.67], [0.99, 9.34, 2.13], [7.55, 5.1, 1.47], [6.47, 3.17, 8.19], [9.84, 4.57, 0.24], [9.1, 1.76, 0.44], [9.07, 9.29, 4.05]], "Sc": [[3.57, 4.66, 3.23], [5.61, 1.86, 2.09], [10.59, 0.24, 1.01], [4.0, 7.71, 3.22], [2.62, 10.45, 2.66], [0.2, 4.37, 8.97], [9.78, 2.43, 6.75], [5.28, 6.01, 5.54], [4.78, 10.61, 5.29], [7.59, 4.73, 7.78], [4.73, 2.03, 8.1], [6.91, 6.64, 2.57], [7.39, 0.01, 6.83]], "Zr": [[3.3, 4.91, 8.51], [0.71, 5.47, 1.5], [5.57, 4.83, 0.38], [1.74, 7.24, 6.15], [2.89, 2.66, 0.48], [10.34, 7.99, 3.09], [0.91, 2.6, 3.36], [8.52, 3.28, 1.61], [2.18, 2.42, 6.16], [2.76, 7.49, 0.23]]}}, "density": {"method": "The volume that VASP's r²SCAN+rVV10 gave after the learned potential's quench.", "known_error": "It was 4% from the measured density (root mean square) in 45 oxide glasses and dense films.", "g_per_cm3": 6.64}, "thermal_conductivity": {"method": "Calculated by the harmonic theory of Allen and Feldman, in r²SCAN+rVV10 without spin, by our plane-wave PAW DFT code. That relaxed the cell's atoms again at its volume, to 0.003 eV/Å, and found its force constants by perturbation theory, at 500 eV and Γ. They were interpolated to 4×4×4 wavevectors, with the long-ranged forces of the Born charges. A mode's diffusivity sums its couplings to the others by the heat flux, and we gave that sum's delta function a Gaussian's standard deviation of 1.2 meV, which is four spacings of the lower half of the modes. The modes have Bose–Einstein statistics, and the structure is frozen at every temperature. Anharmonicity, the long free paths of sound waves, any electrons' heat and a film's interfaces are left out.", "known_error": "It usually reads low, and it failed its check on films. For about 55 bulk oxide glasses at room temperature, it gave a median 0.8 of the measured value, and 0.65 to 1.1 for eight in ten. About a quarter of those were measured as diffusivities, which we multiplied by our own heat capacities. For 19 oxide and nitride films the median was 0.8 too, but that range was 0.5 to 1.6, and it predicted the changes between one laboratory's films no better than assuming none. In–Zn and In–Ga–Zn oxides read 0.45 to 0.75, and no oxide of Hf or Zr could be checked. Other temperatures are nearly unchecked, and the cold values can be much lower still, as Si₃N₄'s was at 100 K.", "cautions": ["Some of these results are doubtful; see the notes after them."], "at_300_k_w_per_m_k": 0.96, "along_x_y_and_z_at_300_k_w_per_m_k": [0.961, 0.99, 0.929], "by_temperature_w_per_m_k": {"100 K": 0.432, "150 K": 0.633, "200 K": 0.782, "250 K": 0.887, "300 K": 0.96, "400 K": 1.05, "500 K": 1.1, "600 K": 1.13}, "notes_on_the_results": {"cautions": ["In this cell, the Bragg reflections are near or over our limit for a glass, so there may be some crystalline order."]}}, "dielectric_response": {"method": "Perturbation theory in r²SCAN+rVV10 by our DFT code, on a shifted 2×2×2 mesh, with the ions' part from the harmonic modes at Γ. One soft mode can dominate that part in a cell.", "known_error": "These weren't themselves checked against measurements. In 356 oxide cells both constants were a median 2% above those of a method in VASP, whose static constant erred by about 25% against measured oxides. That one was 1.6 to 1.8 times too high for five of nine films with much La or Zr, and only 0.4 to 0.6 of the four highest measured constants, those of Nb₂O₅, SrTa₂O₆, LaLuO₃ and a bismuth borate.", "electronic_dielectric_constant": 4.89, "static_dielectric_constant": 22.4, "mean_born_charges_e": {"Hf": 4.91, "N": -3.17, "O": -2.6, "Sc": 3.83, "Zr": 5.17}}, "notes_on_the_results": {"remarks": ["1 of the 6 melts showed Bragg peaks at first, and ended amorphous only when cooled again, faster."]}, "run_times": ["r²SCAN+rVV10 relaxation, perturbation theory with a field and Allen–Feldman sums in our DFT code (98 atoms): 674 s on 16 vCPUs (AMD EPYC)."]}